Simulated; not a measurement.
{"formula": "Pd7P", "space_group": "Aea2", "property": "electric field gradients and quadrupole couplings", "method": {"name": "r²SCAN", "program": "dft", "known_error": "In our tests on 74 crystals, 83 quadrupole couplings of various elements lay typically 10% from the measured ones, and within 25% four times in five, though small ones can be far off."}, "notes": ["The gradients are for atoms at rest. Vzz is the tensor's principal value of largest size. A site's number counts its element's sites in the structure's order."], "structure": {"cell": {"a": 9.057, "b": 9.77, "c": 5.387}, "sites": [["Pd", "4a", 0, 0, 0], ["Pd", "8b", 0.0447, 0.2342, 0.2635], ["Pd", "8b", 0.1914, 0.1095, 0.6488], ["Pd", "8b", 0.2156, 0.3691, 0.9098], ["P", "4a", 0, 0, 0.4257]], "relaxed_in": "r²SCAN", "starting_structure": "a calculated one from the Open Quantum Materials Database"}, "values": {"sites": {"Pd1": {"Vzz_1e21_V_per_m2": null}, "Pd2": {"Vzz_1e21_V_per_m2": null}, "Pd3": {"Vzz_1e21_V_per_m2": null}, "Pd4": {"Vzz_1e21_V_per_m2": null}, "P": {"Vzz_1e21_V_per_m2": -2.37, "asymmetry": 0.24, "Vzz_axis": "at 90° to its shortest bond (to Pd)"}}}, "ground_state": {"method": "r²SCAN", "program": "dft", "energy_above_hull_meV_per_atom": 64, "magnetic_order": "none"}, "notes_on_the_results": {"notes": ["In 10²¹ V/m², Vzz comes out as +8.72 (asymmetry 0.24) at Pd1, +4.84 (asymmetry 0.11) at Pd2, +5.1 (asymmetry 0.22) at Pd3 and +5.16 (asymmetry 0.33) at Pd4. That isn't given as a value, since it's what is left of large parts that cancel, on which our codes have disagreed.", "By Löwdin's projections, P's p orbital along the axis of Vzz holds 1.13 electrons, and the two across it 1.08 each on average. These counts move charge from anions to cations, so they compare only between sites with like neighbours, and to about 0.03 electron. In our tests an imbalance of under 0.2 electron followed the gradient poorly."]}, "run_times": {"this_property": ["r²SCAN single point with electric field gradients, 2 runs (16 atoms): 37 s (384 k-points) and 75 s (768 k-points) on 16 vCPUs (Intel Xeon).", "r²SCAN single point (16 atoms, 384 k-points): 63 s on 16 vCPUs (Intel Xeon).", "Together these used 47 vCPU-minutes."]}}